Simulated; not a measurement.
{"formula": "ScIr2Al", "space_group": "Fm-3m", "property": "Bader charges", "method": {"name": "r²SCAN, with Bader's analysis of the density", "program": "our DFT code", "known_error": "In our tests on over 100 crystals, our DFT code's and VASP's mean charges of an element differed by 0.01 e in the median, and by about 0.3 e at most, in perchlorates, where our DFT code's match a calculation with all the electrons."}, "notes": ["A Bader charge is not an oxidation state: in a salt it's usually smaller, and in an alloy it also counts how the atoms share the space.", "Our own script averages the atoms' charges, and gives any maximum of the density on a bond between two like atoms of a non-metal or metalloid to those atoms.", "Electrons between the atoms, as in an electride, count as an atom's unless the density has a maximum there.", "The values leave out spin–orbit coupling."], "values": {"mean_charges_e": {"Sc": 1.61, "Ir": -1.85, "Al": 2.09}, "mean_basin_volumes_Å3": {"Sc": 8.7, "Ir": 22.9, "Al": 5.2}}, "structure": {"cell": {"a": 6.2}, "sites": [["Sc", "4a", 0, 0, 0], ["Ir", "8c", 0.25, 0.25, 0.25], ["Al", "4b", 0.5, 0.5, 0.5]], "relaxed_in": "r²SCAN", "starting_structure": "a calculated one from the Open Quantum Materials Database"}, "ground_state": {"method": "r²SCAN", "program": "our DFT code", "energy_above_hull_meV_per_atom": 0, "magnetic_order": "none"}, "run_times": {"this_property": ["Our DFT code, r²SCAN single point with Bader charges (4 atoms, 15×15×15 k-mesh): 9 s on 4 vCPUs (AMD EPYC)."]}}